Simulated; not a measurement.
{"formula": "SrMgPt2Si2", "space_group": "P-3m1", "property": "relaxed structure and formation energy", "method": {"name": "r²SCAN", "program": "our DFT code", "known_error": "On alloys and other crystals with few anions or none in our tests, it missed measured formation enthalpies by 0.05 eV per atom and volumes by 1.5% on average. Its competing phases and elements may have used any of our builds. Put on one zero, their energies agreed within 0.13 meV per atom in nine of ten, but about one magnetic run in fifty ended in another state."}, "notes": ["A learned potential took the relaxation's first steps, and DFT finished it. No distortion of lower symmetry was looked for, except any that an order of spins or orbitals brings, so the crystal may be unstable against one.", "The values with spin–orbit coupling rest on a further run, with no atom moved. All the others leave it out. In our tests on six compounds, our DFT code and VASP differed by 0.01 eV per atom on average in the coupling's effect on the formation energy.", "The hull is built from a list of measured and predicted phases of these elements, in the same method. Most of those were relaxed by a learned potential and then loosely by DFT, which in a few left the potential's cell as it was.", "In our tests the cohesive energies of 22 transition metals missed by 0.4 eV per atom on average, and a compound carries its elements' errors in proportion.", "The states at the Fermi level are averaged over about 0.1 eV.", "The formation energy is relative to fcc Sr (ferromagnetic in r²SCAN, unlike the real metal; the moments lower that metal by about 8 meV per Sr atom), hcp Mg, fcc Pt and diamond Si.", "Our list of phases has no other structure of this formula, so none was compared."], "structure": {"cell": {"a": 4.241, "c": 7.4}, "sites": [["Sr", "1a", 0, 0, 0], ["Mg", "1b", 0, 0, 0.5], ["Pt", "2d", "1/3", "2/3", 0.3192], ["Si", "2d", "1/3", "2/3", 0.6886]], "relaxed_in": "r²SCAN", "before_relaxation": {"source": "a calculated one from the Alexandria database", "space_group": "P-3m1", "cell": {"a": 4.284, "c": 7.343}, "sites": [["Sr", "1a", 0, 0, 0], ["Mg", "1b", 0, 0, 0.5], ["Pt", "2d", "1/3", "2/3", 0.3189], ["Si", "2d", "1/3", "2/3", 0.689]]}}, "values": {"formation_energy_eV_per_atom": -0.904, "energy_above_hull_meV_per_atom": 33, "cohesive_energy_eV_per_atom": 4.94, "band_gap_eV": 0.0, "states_at_fermi_level_per_eV_per_atom": 0.35, "unenhanced_sommerfeld_coefficient_mJ_per_K2_per_mol_of_atoms": 0.82, "density_g_per_cm3": 8.04, "volume_Å3_per_atom": 19.21, "magnetic_order": "none", "formation_energy_with_spin_orbit_eV_per_atom": -0.887, "band_gap_with_spin_orbit_eV": 0.0, "states_at_fermi_level_with_spin_orbit_per_eV_per_atom": 0.37, "dimensions_of_bonding": 3, "is_polar": false, "nearest_neighbours_Å": {"Pt–Si": 2.45, "Mg–Pt": 2.79, "Sr–Si": 3.36}, "neighbours": {"Sr": "6 Si at 3.36 Å, 6 Pt at 3.40 Å and 2 Mg at 3.70 Å", "Mg": "6 Pt at 2.79 Å, 6 Si at 2.82 Å and 2 Sr at 3.70 Å", "Pt": "4 Si (3 at 2.45 and 1 at 2.73 Å), 3 Mg at 2.79 Å and 3 Sr at 3.40 Å", "Si": "4 Pt (3 at 2.45 and 1 at 2.73 Å), 3 Mg at 2.82 Å and 3 Sr at 3.36 Å"}, "shortest_distances_of_other_pairs_Å": {"Pt–Pt": 3.63, "Si–Si": 3.71}, "lowest_mixture_of_other_formulas": [{"formula": "Mg4Pt4Si3", "space_group": "C2/c", "share_of_atoms": 0.458, "formation_energy_eV_per_atom": -0.844, "structure_is_by_analogy": true}, {"formula": "SrPtSi", "space_group": "P2_13", "share_of_atoms": 0.438, "formation_energy_eV_per_atom": -1.095, "structure_is_from": "the Materials Project"}, {"formula": "SrPtSi3", "space_group": "I4mm", "share_of_atoms": 0.104, "formation_energy_eV_per_atom": -0.69, "structure_is_by_analogy": true}], "energy_above_that_mixture_meV_per_atom": 33}, "notes_on_the_results": {"notes": ["No lower state came from starting with parallel spins."]}, "run_times": {"relaxation_and_ground_state": ["The learned potential PET-MAD, first guess at the structure, which DFT may not use (6 atoms): 11 s on 4 vCPUs (AMD EPYC).", "Our DFT code, r²SCAN single point, 5 runs (6 atoms): from 7 s (81 k-points, spin-polarised) to 14 s (972 k-points) on 4 vCPUs (AMD EPYC), summing to 48 s.", "Our DFT code, r²SCAN relaxation (6 atoms, 375 k-points, 6 steps): 15 s on 4 vCPUs (AMD EPYC).", "Our DFT code, r²SCAN relaxation (6 atoms, 972 k-points, 6 steps): 12 s on 16 vCPUs (AMD EPYC).", "Our DFT code, r²SCAN single point with band energies (6 atoms, 450 k-points, bands at 238 k-points): 21 s on 4 vCPUs (AMD EPYC).", "Our DFT code, r²SCAN single point with density of states (6 atoms, 196 k-points, 1,568-point k-mesh for the density of states): 10 s on 4 vCPUs (AMD EPYC).", "Our DFT code, r²SCAN+SOC single point with density of states (6 atoms, 196 k-points, 1,568-point k-mesh for the density of states): 13 s on 16 vCPUs (AMD EPYC).", "Together these used 14 vCPU-minutes."]}}